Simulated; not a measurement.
{"formula": "Rb2Na2CeSe4", "space_group": "C2/m", "property": "refractive index and optical absorption", "method": {"name": "r²SCAN+rVV10 by independent particles, moved to HSE06's gap, without excitons, local fields, phonons or spin–orbit coupling", "program": "dft", "known_error": "In our tests on 54 crystals with direct gaps over 1.2 eV, it missed the refractive index measured below the gap by 3% on average, while Abbe numbers were about a quarter too high, and absorption near the edge was often only half the measured."}, "notes": ["r²SCAN+rVV10 misplaces the f levels of Ce, so the transitions from or to them are unreliable.", "The onsets share the error of HSE06's gap. In our three tests on gaps that end in an empty f level, HSE06 without spin–orbit coupling lay 0 to 1.1 eV above the measured optical gap.", "Coordinates of k are in the reciprocal axes of the conventional cell.", "The remaining notes are on the crystal's structure and ground state.", "r²SCAN leaves the 4f electron of trivalent Ce at the Fermi level, which can make an insulator a metal. A partly filled 4f shell has several states in r²SCAN, and a calculation can end in one that is up to 0.1 eV per atom above the lowest."], "caution": "Some of these results are doubtful; see the notes after them.", "structure": {"cell": {"a": 16.296, "b": 4.45, "c": 8.064, "beta": 111.22}, "sites": [["Rb", "4i", 0.1366, 0, 0.5588], ["Na", "4i", 0.3199, 0, 0.0228], ["Ce", "2a", 0, 0, 0], ["Se", "4i", 0.1884, 0, 0.1834], ["Se", "4i", 0.4954, 0, 0.2337]], "relaxed_in": "r²SCAN+rVV10", "starting_structure": "a calculated one from the Alexandria database"}, "values": {"refractive_index_at_long_wavelengths": 2.24, "electronic_permittivity": 5.04, "refractive_index_at_589_nm": 2.91, "refractive_index_at_589_nm_by_polarisation": {"at 4° from c": 2.51, "nearly perpendicular to the bc plane": 2.92, "along b": 3.26}, "birefringence_at_long_wavelengths": 0.182, "birefringence_at_589_nm": 0.756, "abbe_number": null, "onset_of_direct_absorption_at_1_per_μm_eV": 2.04, "onset_above_band_gap_eV": 0.31, "onset_of_direct_absorption_at_10_per_μm_eV": 2.25, "direct_absorption_at_589_nm_per_μm": 5.0, "efficiency_of_an_ideal_solar_cell_0.5_μm_thick_by_direct_absorption_percent": 18.2}, "ground_state": {"method": "r²SCAN+rVV10", "program": "dft", "energy_above_hull_meV_per_atom": 55, "magnetic_order": "none"}, "notes_on_the_results": {"notes": ["Every transition is moved up by 0.90 eV, which makes the least direct gap 1.94 eV, as in HSE06. The band gap in HSE06 is 1.73 eV, and without phonons nothing is absorbed between the two.", "The transition across r²SCAN+rVV10's least direct gap, at the zone-boundary point k = (1, 0, 0), is forbidden or nearly so: its Kane energy 2|p|²/m is under 0.01 eV. The first transition at that point whose mean Kane energy is 1 eV or more lies 2.53 eV higher.", "Some polarisation reaches 1 per μm at 2.03 eV, and at 2.16 eV all of them do, a spread of 0.13 eV. The first polarisation lies along b and the last along c, 90° apart.", "Up to 9 eV, the mean ε₂, smoothed by 0.1 eV, has peaks of 4.5 at 2.5 eV, 3.0 at 4.1 eV, 5.2 at 5.2 eV and 5.7 at 6.7 eV.", "Light of 589 nm lies above the direct gap, so the index there is the real part of a complex one, which we haven't tested and which can change fast with the wavelength. The mean index doesn't rise from 656 nm to 486, where it is 2.58 and 2.18, so it has no Abbe number.", "Sunlight (AM1.5G) offers 21.6 mA/cm² above the band gap of 1.73 eV, of which a film 500 nm thick on a mirror, with no reflection at its front, absorbs 13.9 by direct transitions. With only the radiative loss of a perfect absorber with that gap, a film's efficiency would be 18.2%.", "Spin–orbit coupling, which is left out, narrows the least direct gap by 0.11 eV, and may move the onsets by as much.", "The remaining notes are on the crystal's structure and ground state.", "At its size, the gap in r²SCAN+rVV10 is typically 20 to 40% too narrow, by our tests, and can be under half the real one.", "Its Ce comes out tetravalent, with no moment, which is doubtful in a compound without N, O, F or Cl: in our tests Ce was trivalent in all 30 such compounds that had a gap and a measured structure, though most of their formulas ask for that. So the real crystal, if it exists, may have moments on Ce, and then a narrower gap or none, whatever the method's usual error."]}, "run_times": {"this_property": ["HSE06 single point with band energies (9 atoms, 72 k-points, bands at 4 k-points): 4.3 min on 16 vCPUs (Intel Xeon).", "r²SCAN+rVV10 single point with independent-particle optics (9 atoms, 64 k-points, 32-point k-mesh for the optics, 117 bands, k·p interpolation between the k-points): 3.0 min on 4 vCPUs (Intel Xeon).", "r²SCAN+rVV10 single point with independent-particle optics (9 atoms, 64 k-points, 1 k-point for the optics, 27 empty bands): 2.6 min on 4 vCPUs (Intel Xeon).", "Together these used 91 vCPU-minutes."]}}